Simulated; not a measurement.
{"formula": "Sc2WO6", "space_group": "P4_2/mnm", "property": "point defect", "of": {"defect": "C on O's site", "site": ["O", "8j", 0.3102, 0.3102, 0.347]}, "method": {"name": "HSE06 supercell at one k-point, with the atoms held where r²SCAN left them after a search in PBEsol, and corrected for its size", "program": "VASP 6.6.1, with our DFT code for the band gap and the permittivities, and pydefect 0.10.1 for the correction"}, "notes": ["The remaining notes are on the crystal's structure and ground state.", "The gap in r²SCAN is typically 20 to 30% too narrow, by our tests.", "With spin–orbit coupling a gap in r²SCAN is usually too narrow, so it needn't be nearer the real one than the gap without."], "caution": "Some of these results are doubtful; see the notes after them.", "structure": {"cell": {"a": 4.755, "c": 9.333}, "sites": [["Sc", "4e", 0, 0, 0.3336], ["W", "2a", 0, 0, 0], ["O", "4f", 0.2875, 0.2875, 0], ["O", "8j", 0.3102, 0.3102, 0.347]], "relaxed_in": "r²SCAN", "starting_structure": "a calculated one from the Alexandria database"}, "values": {"host_band_gap_eV": 3.93, "stable_charges": [4, 3, 2, -2], "further_charges_may_be_stable": true, "transition_levels": [{"charges": "+4/+3", "above_valence_band_eV": 2.52, "below_conduction_band_eV": 1.41}, {"charges": "+3/+2", "above_valence_band_eV": 2.61, "below_conduction_band_eV": 1.32}, {"charges": "+2/-2", "above_valence_band_eV": 2.76, "below_conduction_band_eV": 1.17}]}, "ground_state": {"method": "r²SCAN", "program": "our DFT code", "energy_above_hull_meV_per_atom": 9, "magnetic_order": "none"}, "notes_on_the_results": {"notes": ["Charges from +4 to −2 were calculated, in a supercell of 72 atoms whose images lie 9.5 Å apart. There, at one mean-value k-point, away from Γ, VASP relaxed 23 defect structures with PBEsol, and then, with r²SCAN, the best at each charge that the defect held. A relaxation stops, often at its first step in the second functional, once it is predicted to gain under 4 meV more in the first or 8 meV in the second, and that gain is counted. One that runs out of steps may have up to 50 meV left. The size correction (after Kumagai and Oba) uses a static permittivity of 34. Of two sites it is on the one that is lowest at a charge of −2, by 0.22 eV in PBEsol. Its other charges were started only there, and on another site its levels may differ.", "VASP then ran HSE06 on seven of the defect's structures and on the perfect cell, with the atoms held. Those are the states that were stable in r²SCAN or might become so, and the hybrid hasn't tested any other charge. The valence-band top is the perfect cell's highest level, moved by r²SCAN's step from its k-point to the true top, and the gap of 3.9 eV is HSE06's by our DFT code. These values leave out spin–orbit coupling, which narrows the ground state's gap by 0.10 eV.", "As the Fermi level rises through the gap, the defect's charge goes from +4 to +3, then +2, then −2. (+4/+3) lies 2.52 eV above the valence-band top and 1.41 eV below the conduction-band bottom. (+3/+2) lies 2.61 eV above the valence-band top and 1.32 eV below the conduction-band bottom. (+2/−2) lies 2.76 eV above the valence-band top and 1.17 eV below the conduction-band bottom. It takes more than one electron at once (negative U), and there the charge +1 lies 0.59 eV higher, 0 lies 0.37 eV higher and −1 lies 0.48 eV higher.", "Counting from the valence-band top, the study from r²SCAN's energies, in the same gap, has (+4/+3) at 2.35 eV; (+3/+2) at 2.57 eV; (+2/−2) at 2.61 eV.", "At a charge of −2, it has 1 W at 1.78 Å and 2 Sc at 2.13 Å, where O had 1 W at 1.92 Å and 2 Sc at 2.10 Å. At a charge of +2, it has 2 O at 1.38 to 1.42 Å and 1 W at 1.99 Å, where O had 1 W at 1.92 Å and 2 Sc at 2.10 Å (of which 2 Sc are now 2.55 to 3.17 Å away), and lies 1.4 Å off the site. At a charge of +3, with one unpaired electron and 61% of the atoms' spin on one C and one W, it has 2 O at 1.35 Å and 1 W at 2.08 Å, where O had 1 W at 1.92 Å and 2 Sc at 2.10 Å (of which 2 Sc are now 2.69 to 3.31 Å away), and lies 1.5 Å off the site, and one O atom has moved 0.7 Å towards the defect's site. At a charge of +4, it has 2 O at 1.29 Å, where O had 1 W at 1.92 Å and 2 Sc at 2.10 Å (of which 2 Sc are now 2.88 to 3.52 Å away and 1 W is now 2.13 Å away), and lies 1.6 Å off the site, and one O atom has moved 0.8 Å towards the defect's site.", "At a charge of +4, HSE06 leaves a force of 0.8 eV/Å, net of any in the perfect cell, on an atom, so that state might gain up to some tenths of an eV by relaxing.", "No charge more positive than +4 was calculated, though it may reach one, so a level may be missing. Only the nearest neighbours are listed, so longer bonds may be left out.", "The charge +3 is stable by only 0.04 eV, which is within this method's error, so it may not be stable at all. In such a compound of W, HSE06's gap may be too wide as well as too narrow, and the levels' depths err with it.", "The remaining notes are on the crystal's structure and ground state.", "The crystal lies 9 meV per atom above another structure of this formula, one built by analogy with a form of Sc₂TeO₆, in space group P321."], "on_the_method": {"known_error": "Only two deep acceptors' levels were checked, which were 0.06 and 0.13 eV deeper than measured."}}, "run_times": {"this_property": ["Our DFT code, r²SCAN single point (18 atoms, 75 k-points): 6 s on 4 vCPUs (AMD EPYC).", "Our DFT code, HSE06 single point with band energies (18 atoms, 75 k-points, bands at 3 k-points): 92 s on 16 vCPUs (AMD EPYC).", "Our DFT code, r²SCAN single point with band energies (18 atoms, 108 k-points, bands at 4 k-points): 9 s on 4 vCPUs (AMD EPYC).", "Our DFT code, r²SCAN DFPT Γ-point phonons, permittivity and Born charges with their ground state (18 atoms, 64 k-points, further k-points of its own for the field's response): 36 s on 16 vCPUs (AMD EPYC).", "pydefect, finite-size charge corrections, 32 runs: 2 to 4 s each on 4 vCPUs (AMD EPYC), summing to 80 s.", "Its runs, timed or not, include those on the perfect crystal, and the semilocal search for the defect's structures."]}}